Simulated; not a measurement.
{"formula": "RhAsO4", "space_group": "I4_1md", "property": "elastic stiffness", "method": {"name": "r²SCAN, from the stresses under small strains with the atoms relaxed, at 0 K", "program": "dft", "known_error": "In our tests of r²SCAN on semiconductors and insulators without moments, the bulk modulus was typically 6% from the measured one (167 crystals), and the shear modulus 4%, mostly too high (57)."}, "caution": "Some of these results are doubtful; see the notes after them.", "values": {"bulk_modulus_GPa": null, "shear_modulus_GPa": null, "young_modulus_GPa": null, "poisson_ratio": null, "elastically_stable": null, "elastic_constants_GPa": null, "density_g_per_cm3": 6.7}, "structure": {"cell": {"a": 6.349, "c": 5.949}, "sites": [["Rh", "4a", 0, 0, 0], ["As", "4a", 0, 0, 0.4879], ["O", "8b", 0, 0.1876, 0.2619], ["O", "8b", 0, 0.1899, 0.7242]], "relaxed_in": "r²SCAN", "starting_structure": "a calculated one from the Materials Project"}, "ground_state": {"method": "r²SCAN", "program": "dft", "energy_above_hull_meV_per_atom": 0, "magnetic_order": "none"}, "notes_on_the_results": {"notes": ["Two cells with opposite strains lie on average 0.55 meV per atom lower than they would if their stress were linear in the strain, so the stresses give no reliable elastic constants. That happens where a strain of 1 to 3% tips the atoms towards another arrangement.", "A linear fit to the stresses all the same gives, in GPa, C₁₁ = 470, C₁₂ = 14.4, C₁₃ = 120, C₃₃ = 601, C₄₄ = 118, C₆₆ = −93.5 (atoms relaxed under strains of about 1%, x along a and y in the plane of a and b). By those the crystal would be mechanically unstable. These numbers may be far off, and don't count as results.", "The remaining notes are on the crystal's structure and ground state.", "In r²SCAN, a gap as narrow as this crystal's is often half the real one, or less."]}, "run_times": {"this_property": ["r²SCAN relaxation in a fixed cell for the elastic constants, 5 runs (12 atoms, 13×13×13 k-mesh): from 33 s (2 steps) to 5.5 min (7 steps) on 16 vCPUs (AMD EPYC), summing to 15 min.", "r²SCAN single point for the elastic constants (12 atoms, 13×13×13 k-mesh): 19 s on 16 vCPUs (AMD EPYC).", "Together these used 4.2 vCPU-hours."]}}